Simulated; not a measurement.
{"property": "capture of carriers at a defect's level", "host": "monoclinic HfO₂", "formula": "HfO2", "space_group": "P2_1/c", "defect": "Al on a site of Hf next to Ti on a site of Hf", "symbol": "Al_Hf–Ti_Hf", "level": "(-1/-2)", "series": ["Capture at the levels of Al_Hf–Ti_Hf in monoclinic HfO₂", "Capture at the (-1/-2) level of Al_Hf in monoclinic HfO₂, alone and with a neighbouring defect", "Capture at the (-1/-2) level of Ti_Hf in monoclinic HfO₂, alone and with a neighbouring defect"], "method": "Every value is calculated by DFT, and not measured, in our plane-wave PAW DFT code. Each is under its method's name: the screened hybrid HSE06; DD-r²SCAN, which is r²SCAN with a share of 1/ε∞ = 0.22 of unscreened exact exchange; the middle-range hybrid HISS; or plain r²SCAN, whose gap is too narrow. The cell has 144 sites, on r²SCAN's lattice, with one mean-value k-point and smooth cutoffs centred on 510 eV (HSE06 and HISS) and 540 eV (DD-r²SCAN and r²SCAN). Each charge's start came from a search of many sites, shapes and spins in r²SCAN and HSE06, on an earlier build. HSE06 relaxed those starts. To find two states that a downhill path joins, one charge's structure is then given the other charge and relaxed. Each method relaxed both states at those spins, and followed each along the line through the minima, with closed shells kept unpolarised. Lower electronic states were searched for at both minima's structures, and not at the other points. The points take a looser SCF tolerance than the default, which moved a test's energy by under 0.2 meV. Where the carrier leaves its orbital on the defect, the difference of the two curves is extended as a straight line. Levels have Kumagai and Oba's correction (Phys. Rev. B 89, 195205), and count from that method's own band edges. The ions beyond the cell are added, as a second vibration that a point charge displaces, to the relaxation energies, Huang–Rhys factors, light, barriers and cross-sections. Cross-sections follow Alkauskas, Yan and Van de Walle (Phys. Rev. B 90, 075202), on each method's anharmonic curves. All take HSE06's electron–phonon coupling with the bands within 26 meV of the edge, uncorrected for the cell's charge, and a point charge's Sommerfeld factor at HSE06's harmonic mean mass. That analysis is by our own code. There is no spin–orbit coupling, dispersion term, vibrational entropy or narrowing of the gap by vibrations.", "lab_check": {"result": "This kind missed most of the marks that were set before it was compared with measurements. Only its levels passed. The figures are HSE06's, mostly for Si, Ge and GaN, and no gate oxide or silicon nitride was checked.", "levels": "Passed in HSE06 and DD-r²SCAN, and missed in the other two. 55 of 57 were found, and missed by 0.13 eV on average (10% of the gap), and by up to 0.67. DD-r²SCAN's missed by 0.13, HISS's by 0.18 and r²SCAN's by 0.28. Differences within a host missed by 0.14 eV, which is 90% of their mean size, though those over 0.2 eV had the right sign in 93% of pairs. The only three in oxides (Ga₂O₃ and ZnO) were all about 0.4 eV too shallow (34 to 71% of their depth). HSE06's gaps of GaN and AlN are 8% too narrow, and the other hybrids' 5 to 16% too wide. Oxides' gaps may be further off.", "relaxation_energies": "Missed. 20 were too large by 0.17 eV on average (53% of the measured mean), as an offset and not a factor, and the other hybrids' were larger still. In GaN about 0.07 eV of that comes from how the measured ones are defined. Changes within a host were good to 28%, and those over 0.1 eV had the right sign in 96% of pairs. Ten phonon energies were 37% too low, largely as they leave out the ions beyond the cell.", "light": "Missed. All 16 energies were too low, by 0.45 eV on average (17%; DD-r²SCAN's missed by 12% and HISS's by 11%) and by up to 1.3 in ZnO, though changes over 0.2 eV within a host all had the right sign. Ten widths in GaN were within 11% on average, but their order was unreliable.", "cross_sections": "Missed badly. 30 of 44 got a value. The 16 that release under three times their relaxation energy were off by a median factor of 10, and by up to 10⁵. The other 14 were off by a median factor of about 6,000, and by up to 10¹⁰ or more, nearly all too low, as were all 7 at attractive centres.", "barriers": "Missed. The cross-sections' own had a value for only 11, which missed by 0.02 eV on average, or as much as their size. Of the 16 classical barriers on the curves, 8 were under 0.1 eV, and the rest were 0.12 to 2.3 eV. So a high barrier or a small cross-section here doesn't show that the real capture is slow."}, "known_error": "A random sample, of 69 levels of 25 defects, was repeated in HSE06 in a cell about twice as large, at one k-point. In gaps over 2 eV the levels moved by 0.3% of the gap on average, the relaxation energies by 1.5% of their mean and the barriers by 5% of theirs. In narrower gaps those were 1.3%, 7% and 27%, the last mostly in a few cases. Cross-sections typically moved under twofold, but at worst by over 10⁵ (in Ge). By the later, fuller set of those repeats, about one in nine distances between the minima, and one in seven Huang–Rhys factors, moved by 10% or more. Searching 26 crossings in all coordinates changed their barriers by about 20% of their mean, and lowered 5 by over 0.1 eV. In a small cell, VASP's HSE06 repeated 172 sums of the two relaxation energies to 0.3% of their mean in the wider gaps, and to 0.5% in the narrower. In one more it ended in another electronic state, and was 55% higher. A barrier that rests on an extended curve is rough. Searching 61 defects again, with three times the random moves, found a lower state at 7 of their 183 stable charges (4%).", "definitions": "Q is the mass-weighted distance along the straight line from the higher charge's minimum (x = 0) to the lower's (x = 1). A charge's relaxation energy is its energy at the other's structure above its own minimum. Its phonon energy is from the cell's curvature along Q about that minimum, and its Huang–Rhys factor counts the phonons in its relaxation. A barrier on the curves is the least classical energy at which the two states meet, with the carrier at its band's edge. Tunnelling or a crossing off the line can make a real activation energy far lower, and a repulsive centre's field adds to it. Marcus's is (released − λ)²/4λ, for the mean relaxation energy λ, where the two are within twofold. A capture is inverted if it releases more than the final charge's relaxation energy. Light's energies are vertical ones, between the level and that band's edge. They're given where they lie in the gap and both charges keep the carrier on the defect, and don't show that it glows. A width is at half height, for a Gaussian. It takes one vibration along the line for all those in the cell, and so is narrower than they would give wherever soft and stiff ones both take part. A cross-section is for direct capture by many phonons alone, into one final structure, and is the coefficient over √(3kT/m), with the density-of-states mass. It leaves out capture through excited or hydrogen-like states, other vibrations, Auger capture and light, so a real one can be far larger. The carrier is taken to be in its band, though many oxides trap holes by themselves. A host's atom between the sites, with an empty site beside it, has sometimes just swung aside by about 1 Å, with its bonds whole. A small v is a vacancy.", "notes_with_values_in_HSE06_unless_they_name_another_method": ["In this host HSE06 traps a hole with no defect, about 0.11 eV from its band's edge. So a defect binds one only by as much as its level is deeper than that.", "Some of these results are doubtful; see the notes after them."], "band_gap_eV": {"HSE06": 5.72, "DD-r²SCAN": 6.58, "HISS": 6.58, "r²SCAN": 4.59}, "level_above_valence_band_eV": {"HSE06": 4.0, "DD-r²SCAN": 4.3, "HISS": 4.18, "r²SCAN": 3.56}, "distance_between_the_minima_u½Å": {"HSE06": 1.64, "DD-r²SCAN": 1.73, "HISS": 1.91, "r²SCAN": 1.45}, "longest_move_of_an_atom_Å": {"HSE06": 0.12, "DD-r²SCAN": 0.12, "HISS": 0.14, "r²SCAN": 0.11}, "part_of_each_relaxation_energy_from_ions_beyond_the_cell_eV": 0.28, "states": [{"charge": -1, "net_spin_μB": 0, "structure_in_HSE06": "One Al lies on a 7-fold site of Hf, with 6 O at 1.85 to 2.13 Å. One Ti lies on a 7-fold site of Hf, with 7 O at 1.87 to 2.33 Å. Those two atoms are 2.98 Å apart.", "relaxation_energy_eV": {"HSE06": 1.0, "DD-r²SCAN": 1.04, "HISS": 1.1, "r²SCAN": 0.88}, "phonon_energy_meV": {"HSE06": 49, "DD-r²SCAN": 48, "HISS": 46, "r²SCAN": 51}, "Huang_Rhys_factor": {"HSE06": 18.0, "DD-r²SCAN": 19.0, "HISS": 21.0, "r²SCAN": 15.0}}, {"charge": -2, "net_spin_μB": 1, "structure_in_HSE06": "One Al lies 0.33 Å from a 7-fold site of Hf, with 6 O at 1.82 to 2.27 Å. One Ti lies on a 7-fold site of Hf, with 7 O at 1.98 to 2.33 Å. Those two atoms are 2.95 Å apart.", "relaxation_energy_eV": {"HSE06": 1.03, "DD-r²SCAN": 1.08, "HISS": 1.15, "r²SCAN": 0.88}, "phonon_energy_meV": {"HSE06": 47, "DD-r²SCAN": 46, "HISS": 43, "r²SCAN": 49}, "Huang_Rhys_factor": {"HSE06": 19.0, "DD-r²SCAN": 21.0, "HISS": 23.0, "r²SCAN": 16.0}}], "electron_capture": {"reaction": "Al_Hf–Ti_Hf(-1) + e⁻ → Al_Hf–Ti_Hf(-2)", "centre": "repulsive", "energy_released_eV": {"HSE06": 1.72, "DD-r²SCAN": 2.28, "HISS": 2.4, "r²SCAN": 1.03}, "barrier_rests_on_an_extended_curve_in": "r²SCAN", "barrier_on_the_curves_eV": {"r²SCAN": 0.01}, "Marcus's_barrier_eV": {"HSE06": 0.12, "DD-r²SCAN": 0.35, "HISS": 0.36, "r²SCAN": 0.01}, "emitted_light_eV": {"HSE06": 0.69, "DD-r²SCAN": 1.2, "HISS": 1.25, "r²SCAN": 0.15}, "its_width_at_0_K_eV": {"DD-r²SCAN": 0.59, "HISS": 0.6}, "absorbed_light_that_frees_the_carrier_eV": {"HSE06": 2.72, "DD-r²SCAN": 3.31, "HISS": 3.5, "r²SCAN": 1.91}, "doubts_on_the_cross_section": "With the coupling at Al_Hf–Ti_Hf(-1) instead, HSE06 gives 5.4e-19 cm².", "direct_multiphonon_cross_section_at_300_K_cm²": {"HSE06": 1.7e-17, "DD-r²SCAN": 2.2e-19, "HISS": 1.8e-19, "r²SCAN": 1.6e-16}, "its_range_among_the_hybrids_in_decades": 2.0, "in_HSE06": {"coupling_eV_per_u½Å": 0.058, "coupling_taken_at": "Al_Hf–Ti_Hf(-2)", "Sommerfeld_factor_at_300_K": 0.009, "coefficient_at_300_K_cm³_per_s": 1.6e-10, "cross_section_cm²": {"150 K": 2.9e-18, "450 K": 4.9e-17}, "its_activation_energy_near_300_K_eV": 0.07}}, "hole_capture": {"reaction": "Al_Hf–Ti_Hf(-2) + h⁺ → Al_Hf–Ti_Hf(-1)", "centre": "attractive", "energy_released_eV": {"HSE06": 4.0, "DD-r²SCAN": 4.3, "HISS": 4.18, "r²SCAN": 3.56}, "barrier_on_the_curves_eV": {"HSE06": "over 2.5", "DD-r²SCAN": "over 2.5", "HISS": "over 2.5"}, "Marcus's_barrier_eV": {"HSE06": 2.19, "DD-r²SCAN": 2.5, "HISS": 2.07, "r²SCAN": 2.03}, "emitted_light_eV": {"HSE06": 3.0, "DD-r²SCAN": 3.27, "HISS": 3.08, "r²SCAN": 2.68}, "its_width_at_0_K_eV": {"HSE06": 0.55, "DD-r²SCAN": 0.55, "HISS": 0.56, "r²SCAN": 0.53}, "absorbed_light_that_frees_the_carrier_eV": {"HSE06": 5.03, "DD-r²SCAN": 5.38, "HISS": 5.33, "r²SCAN": 4.44}, "doubts_on_the_cross_section": "In HSE06 the capture releases over three times its relaxation energy, where one vibration gives far too little, and other routes usually take over. An attractive centre often captures much faster through its hydrogen-like states.", "direct_multiphonon_cross_section_at_300_K_cm²": {"HSE06": "under 1e-24", "DD-r²SCAN": "under 1e-24", "HISS": "under 1e-24", "r²SCAN": "under 1e-24"}, "in_HSE06": {"coupling_eV_per_u½Å": 0.011, "coupling_taken_at": "Al_Hf–Ti_Hf(-1)", "Sommerfeld_factor_at_300_K": 30.0}}, "agreement_between_methods": {"the_level_lies": {"in the gap's upper half": "HSE06, DD-r²SCAN, HISS and r²SCAN"}, "the_lower_barrier_on_the_curves_is": {"the electron's": "HSE06, DD-r²SCAN, HISS and r²SCAN"}, "the_electron's_capture_is": {"inverted": "HSE06, DD-r²SCAN, HISS and r²SCAN"}, "the_hole's_capture_is": {"inverted": "HSE06, DD-r²SCAN, HISS and r²SCAN"}, "range_of_λ_among_the_hybrids_as_percent_of_its_mean": 10}, "atoms_in_HSE06": {"orbital_that_takes_the_carrier": "By Löwdin's projections at x = 0.5 and one k-point, which can make like atoms differ, it has 85% on Ti1 (mostly d), and 1% on the half of the atoms that is furthest from the defect.", "bonds_and_near_distances_that_change_most_Å_from_-1_to_-2": ["O7–Al1 2.105 → 2.273", "O2–Ti1 1.868 → 2.007", "O3–Ti1 1.874 → 1.980", "Hf2–O9 2.284 → 2.194", "O1–Ti1 1.988 → 2.076", "O2–Hf1 2.117 → 2.034"], "columns": "atom | place at x = 0, in Å from the defect's middle | move to x = 1, in Å | moments at x = 0 and 1, in μB | Bader charges likewise", "nearest_atoms": ["Al1 | -1.10 -0.21 -0.97 | 0.04 -0.03 0.07 | 0.00 0.01 | 2.59 2.58", "Ti1 | 1.10 0.21 0.97 | 0.07 -0.03 -0.01 | 0.00 0.87 | 2.42 2.09", "O1 | 0.43 0.80 -0.80 | -0.02 0.02 -0.06 | 0.00 0.01 | -1.40 -1.45", "O2 | 0.08 1.58 1.71 | 0.00 0.09 0.02 | 0.00 0.01 | -1.28 -1.35", "O3 | -0.41 -0.87 0.73 | -0.03 -0.07 -0.01 | 0.00 0.01 | -1.35 -1.44", "O4 | -0.20 -1.65 -1.87 | 0.00 -0.01 0.00 | 0.00 0.00 | -1.47 -1.47", "O5 | -2.65 -1.30 -0.29 | -0.04 -0.01 0.00 | 0.00 0.00 | -1.49 -1.49", "O6 | 2.70 1.23 0.07 | 0.07 0.04 -0.05 | 0.00 0.01 | -1.38 -1.41", "O7 | -1.88 1.02 -2.50 | -0.02 0.06 -0.06 | 0.00 0.00 | -1.47 -1.45", "O8 | -2.27 1.26 0.04 | 0.01 -0.01 -0.01 | 0.00 0.00 | -1.45 -1.45", "O9 | 1.83 -1.25 2.36 | 0.02 -0.09 0.08 | 0.00 0.01 | -1.39 -1.40", "O10 | 2.28 -1.39 -0.21 | 0.01 -0.01 0.01 | 0.00 0.01 | -1.39 -1.40", "O11 | 2.35 1.23 2.66 | 0.03 0.00 0.01 | 0.00 0.01 | -1.39 -1.40", "Hf1 | -1.67 2.73 1.43 | 0.03 -0.01 0.00 | 0.00 0.00 | 2.77 2.76", "Hf2 | 0.77 -2.85 3.60 | 0.01 0.00 0.01 | 0.00 0.00 | 2.76 2.77"]}, "curves_in_HSE06": {"columns": "x | Q in u½Å | the cell's energy in eV above its own minimum, of Al_Hf–Ti_Hf(-1) | of Al_Hf–Ti_Hf(-2). Brackets mark a point that the curve leaves out, as one charge's electrons are changing their state there or before it, and a dash one that wasn't obtained.", "points": ["-1.67 | -2.74 | 2.627 | –", "-1.26 | -2.07 | 1.422 | –", "-0.85 | -1.40 | 0.618 | (2.590)", "-0.43 | -0.71 | 0.152 | 1.566", "0.00 | 0.00 | 0.000 | 0.748", "0.25 | 0.41 | 0.047 | 0.416", "0.50 | 0.82 | 0.185 | 0.183", "0.75 | 1.23 | 0.409 | 0.045", "1.00 | 1.64 | 0.713 | 0.000", "1.44 | 2.36 | 1.433 | 0.136", "1.93 | 3.16 | 2.493 | 0.595", "2.43 | 3.98 | 3.862 | 1.397", "2.95 | 4.85 | 5.604 | 2.600"]}, "host_crystal": {"primitive_cell_Å": ["5.1136 0.0000 -0.0068", "0.0000 5.1816 0.0000", "-0.8647 0.0000 5.2237"], "supercell_matrix": [[-1, 2, -1], [1, 2, 1], [2, -1, -1]], "nearest_image_Å": 12.4, "means_over_directions_in_r²SCAN": {"optical_permittivity": 4.55, "static_permittivity": 17.6, "mean_longitudinal_optical_phonon_meV": 83}, "masses_of_one_band_and_valley_in_HSE06": {"electron": {"density_of_states": 1.6, "harmonic_mean": 1.3}, "hole": {"density_of_states": 3.1, "harmonic_mean": 2.7}}}, "notes_on_the_results": {"notes_with_values_in_HSE06_unless_they_name_another_method": ["In the search for starts this pair at -2 lay above its separated parts at every Fermi level, so there it isn't bound, and would last only while they can't move."]}, "run_times": ["HSE06 relaxation and search for lower electronic states in our DFT code, 3 runs (144 atoms): 29 to 58 s each on one H100.", "HSE06 in our DFT code: both charges' relaxations, the points of both curves, and the searches for lower electronic states (144 atoms): 361 s on one H100.", "HSE06 relaxation of the perfect supercell, and band edges in the primitive cell, in our DFT code (144 atoms): 19 s on one H200.", "HSE06 electron–phonon couplings with the band edges in our DFT code (144 atoms): 192 s on one H100.", "DD-r²SCAN in our DFT code: both charges' relaxations, the points of both curves, and the searches for lower electronic states (144 atoms): 355 s on one H100.", "DD-r²SCAN relaxation of the perfect supercell, and band edges in the primitive cell, in our DFT code (144 atoms): 17 s on one H200.", "HISS in our DFT code: both charges' relaxations, the points of both curves, and the searches for lower electronic states (144 atoms): 413 s on one H100.", "HISS relaxation of the perfect supercell, and band edges in the primitive cell, in our DFT code (144 atoms): 49 s on one H200.", "r²SCAN in our DFT code: both charges' relaxations, the points of both curves, and the searches for lower electronic states (144 atoms): 1,371 s on 32 vCPUs (Intel Xeon 6975P-C).", "r²SCAN relaxation of the perfect supercell, and band edges in the primitive cell, in our DFT code (144 atoms): 20 s on 32 vCPUs (AMD EPYC)."]}